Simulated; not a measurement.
{"formula": "CuAs2O6", "space_group": "C2/c", "property": "surface energy and band edges", "of": {"face": "(1 0 0)", "termination": "O, with O at 0.11 Å, As at 0.72 Å and O at 2.38 Å beneath it as cut"}, "method": {"name": "r²SCAN on a slab, with HSE06 for the band edges that are marked so", "program": "dft", "known_error": "Magnets with a gap are untested, and on ten faces of other crystals ionisation energies were on average 0.8 eV too low in r²SCAN and 0.4 eV off in HSE06, and up to 1.7 and 1.1 too low."}, "notes": ["The slab was started in the crystal's magnetic order, and no other was tried at the face.", "The moments are sizes, for each element's outermost atoms, however deep those lie. Each is within a sphere whose radius is about 0.4 of its atom's shortest bond, so a change in that bond at the face changes the value by that alone.", "The cut isn't flat, but goes round some atoms.", "The cut breaks 8.4 Cu–O (2.09 Å) bonds per nm², for the two new faces together.", "The slab's atoms weren't shaken in DFT, so any distortion that orders the orbitals at the face may have been missed. In our tests with a U on six faces whose ions have a choice of orbitals, shaking lowered two surface energies, by 12 and 23%.", "The slab is bare and stoichiometric. A learned potential (PET-OMat) chose its cut and starting positions, from which r²SCAN relaxed it, with its middle held. A reconstruction may have been missed.", "The remaining notes are on the crystal's structure and ground state.", "r²SCAN can choose the wrong magnetic order, or give one to a crystal that really has none."], "caution": "Some of these results are doubtful; see the notes after them.", "structure": {"cell": {"a": 10.374, "b": 9.001, "c": 5.271, "beta": 111.12}, "sites": [["Cu", "4e", 0, 0.1022, 0.25], ["As", "8f", 0.218, 0.4011, 0.2546], ["O", "8f", 0.1101, 0.0789, 0.6311], ["O", "8f", 0.1439, 0.4966, 0.4563], ["O", "8f", 0.1552, 0.2324, 0.1987]], "relaxed_in": "r²SCAN", "starting_structure": "a calculated one from the Alexandria database", "slab": {"atoms": 90, "thickness_A": 24.2, "surface_cell": {"a": 5.27, "b": 9.0, "gamma": 90.0}}}, "values": {"surface_energy_J_per_m2": 0.58, "ionisation_energy_eV": 8.09, "electron_affinity_eV": 7.28, "ionisation_energy_hse06_eV": 9.95, "electron_affinity_hse06_eV": 6.36, "gap_at_face_eV": 0.81, "tensile_surface_stress_averaged_over_directions_N_per_m": 0.3, "outer_atoms_move_out_from_slab_middle_A": {"O": -0.19}, "moment_within_spheres_of_topmost_atoms_μB": {"Cu": 0.68}, "their_moment_within_spheres_in_the_crystal_μB": {"Cu": 0.72}}, "ground_state": {"method": "r²SCAN", "program": "dft", "energy_above_hull_meV_per_atom": 28, "magnetic_order": "antiferromagnetic"}, "notes_on_the_results": {"notes": ["The surface energy isn't converged with thickness, or else the two slabs' spins or orbitals are in different states: a thinner slab gives 0.64 J/m².", "Relaxed in a learned potential, the crystal itself gains a little by distorting, which may have lowered this surface energy by up to 0.02 J/m².", "Another cut of this face gives 0.6 J/m².", "The remaining notes are on the crystal's structure and ground state.", "The crystal lies 28 meV per atom above another structure of this formula, one from Alexandria in space group C2/m.", "Without a U, the gap in r²SCAN of a compound with moments on an open d shell can be several times too narrow."]}, "run_times": {"this_property": ["The learned potential PET-OMat, first guess at the structure, which DFT may not use (18 atoms): 9 s on 4 vCPUs (Intel Xeon).", "The learned potential PET-OMat, screening and relaxations of candidate slabs, 3 runs (at most 96 atoms): from 2.2 min (1 face) to 6.8 min (13 faces) on 16 vCPUs, summing to 12 min.", "r²SCAN relaxation in a fixed cell, 7 runs (spin-polarised, cell with vacuum): from 1.7 min (54 atoms, 12 k-points, 10 steps) to 8.1 min (90 atoms, 15 k-points, 10 steps) on 16 vCPUs, summing to 27 min.", "r²SCAN single point, 13 runs (spin-polarised): from 25 s (54 atoms, 8 k-points, cell with vacuum) to 8.0 min (90 atoms, 24 k-points, cell with vacuum) on 16 vCPUs, summing to 27 min.", "r²SCAN single point with band energies, 4 runs (spin-polarised): from 20 s (18 atoms, 90 k-points, bands at 1 k-point) to 6.5 min (90 atoms, 24 k-points, bands at 18 k-points, cell with vacuum) on 16 vCPUs, summing to 13 min.", "r²SCAN single point with band energies (18 atoms, 36 k-points, bands at 1 k-point, spin-polarised): 32 s on 4 vCPUs (Intel Xeon).", "HSE06 single point with band energies (18 atoms, 36 k-points, bands at 2 k-points, spin-polarised): 34 s on 16 vCPUs (AMD EPYC).", "HSE06 single point, 3 runs (spin-polarised, cell with vacuum): from 3.8 min (36 atoms, 12 k-points) to 8.8 min (54 atoms, 8 k-points) on 16 vCPUs (Intel Xeon), summing to 20 min.", "Together these used 27 vCPU-hours.", "These runs were for 4 cuts of its faces together."]}}